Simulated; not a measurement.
{"formula": "CdGa2Cl8", "space_group": "C2/m", "property": "phonon spectrum", "method": {"name": "harmonic phonons by finite displacements in r²SCAN+rVV10", "program": "The DFT code for the forces and phonopy 4.13 for the interpolation, with our own scripts for the force constants and sums", "known_error": "In our tests of r²SCAN on insulators without moments, the highest optical frequency at Γ, without any longitudinal shift, was typically 1.3% from the measured one (91 crystals) and the entropy at 298 K 1.2% (62), with nine in ten within about 6 and 4%, but one soft polar mode was 30% too low."}, "notes": ["The force constants are from frozen waves at 6 distinct wavevectors, on a superlattice that is at least 12 Å across.", "The LO–TO splitting is from Born charges and ε∞ found by perturbation theory with r²SCAN.", "The optical frequencies at Γ are without the shift of the longitudinal modes.", "The sums over the modes are given whether or not the crystal survives to each temperature, and leave out anharmonicity and thermal expansion.", "An instability between the calculated wavevectors could be missed, as could a weak one to a uniform strain.", "The Debye temperature is that of a Debye spectrum with the same mean frequency, and can lie far from the usual one, which rests on the sound waves.", "The dispersion's lines are in the reciprocal axes of the conventional cell, and run from Γ up to the wave that doubles the primitive cell. A point with * is interpolated, which is least sure for the lowest branches, and can make a real mode imaginary. At ζ = 0 the longitudinal modes have their shift for that direction.", "Wavevectors q are in the reciprocal axes of the conventional cell.", "The remaining notes are on the crystal's structure and ground state.", "The gap of a halide in r²SCAN+rVV10 is typically 25 to 35% too narrow, by our tests."], "caution": "Some of these results are doubtful; see the notes after them.", "values": {"has_imaginary_modes": false, "highest_frequency_cm-1": 435, "optical_frequencies_at_gamma_cm-1": [47, 49, 52, 66, 72, 72, 80, 88, 91, 97, 105, 114, 124, 132, 140, 148, 163, 174, 195, 199, 220, 226, 331, 334, 334, 344, 350, 356, 409, 416], "highest_longitudinal_frequency_at_gamma_cm-1": 435, "frequencies_at_zone_boundary_cm-1": {"q = (1/2, 1/2, 0)": [16, 25, 41, 46, 53, 58, 63, 65, 74, 80, 89, 90, 105, 111, 112, 121, 131, 140, 147, 162, 176, 189, 205, 222, 225, 331, 333, 335, 351, 352, 354, 417, 417], "q = (0, 0, 1/2)": [29, 37, 40, 49, 51, 54, 61, 69, 76, 84, 89, 90, 95, 97, 120, 128, 134, 135, 150, 162, 179, 197, 202, 223, 234, 334, 335, 336, 342, 354, 382, 411, 414], "q = (1, 0, 0)": [30, 31, 37, 47, 53, 56, 62, 67, 71, 79, 89, 94, 106, 108, 113, 129, 130, 141, 146, 161, 178, 194, 198, 220, 233, 331, 332, 333, 346, 351, 353, 410, 435], "q = (1/2, 1/2, 1/2)": [34, 38, 47, 48, 54, 59, 61, 66, 78, 80, 91, 96, 100, 104, 115, 123, 127, 133, 150, 163, 189, 194, 205, 222, 226, 334, 335, 339, 342, 358, 369, 414, 416], "q = (1, 0, 1/2)": [35, 45, 47, 47, 54, 59, 61, 64, 75, 78, 94, 98, 98, 108, 114, 124, 129, 130, 149, 174, 188, 195, 204, 219, 223, 334, 334, 337, 340, 360, 363, 418, 419]}, "dispersion_cm-1": {"(ζ, 0, 0)": {"ζ = 0": [0, 0, 0, 47, 49, 52, 66, 72, 74, 80, 88, 91, 97, 105, 114, 123, 133, 143, 148, 163, 174, 195, 205, 226, 231, 334, 334, 334, 344, 350, 356, 409, 435], "ζ = 1/2*": [18, 18, 32, 43, 53, 54, 64, 66, 75, 79, 89, 92, 102, 104, 117, 124, 132, 142, 147, 168, 169, 197, 201, 223, 233, 332, 333, 334, 345, 351, 354, 410, 435], "ζ = 1": [30, 31, 37, 47, 53, 56, 62, 67, 71, 79, 89, 94, 106, 108, 113, 129, 130, 141, 146, 161, 178, 194, 198, 220, 233, 331, 332, 333, 346, 351, 353, 410, 435]}, "(0, ζ, 0)": {"ζ = 0": [0, 0, 0, 49, 49, 52, 66, 72, 72, 80, 88, 91, 97, 111, 114, 124, 132, 140, 148, 163, 174, 199, 199, 220, 226, 331, 334, 334, 350, 356, 361, 409, 416], "ζ = 1/2*": [20, 31, 33, 48, 51, 59, 61, 66, 77, 77, 89, 93, 99, 111, 115, 123, 131, 139, 147, 164, 168, 199, 200, 223, 224, 330, 334, 336, 350, 354, 354, 412, 420], "ζ = 1": [30, 31, 37, 47, 53, 56, 62, 67, 71, 79, 89, 94, 106, 108, 113, 129, 130, 141, 146, 161, 178, 194, 198, 220, 233, 331, 332, 333, 346, 351, 353, 410, 435]}, "(0, 0, ζ)": {"ζ = 0": [0, 0, 0, 47, 49, 52, 66, 72, 76, 80, 88, 97, 104, 105, 114, 123, 136, 141, 148, 163, 174, 195, 199, 226, 234, 332, 334, 334, 344, 350, 384, 409, 417], "ζ = 1/4*": [19, 22, 43, 43, 51, 56, 64, 65, 75, 80, 89, 92, 100, 105, 116, 128, 130, 136, 151, 167, 174, 197, 199, 226, 234, 332, 335, 335, 343, 352, 383, 410, 416], "ζ = 1/2": [29, 37, 40, 49, 51, 54, 61, 69, 76, 84, 89, 90, 95, 97, 120, 128, 134, 135, 150, 162, 179, 197, 202, 223, 234, 334, 335, 336, 342, 354, 382, 411, 414]}}, "density_of_states": {"bin_width_cm-1": 25, "percent_of_modes": [2, 10, 15, 10, 10, 10, 4, 6, 6, 3, 0, 0, 0, 12, 6, 0, 5, 1]}, "mean_frequency_cm-1": 172, "mean_frequency_by_element_cm-1": {"Cd": 95, "Ga": 192, "Cl": 177}, "debye_temperature_of_the_mean_frequency_K": 330, "widest_gap_cm-1": 85, "branch_groups": [{"branches": 19, "range_cm-1": [0, 151], "kinetic_energy_percent": {"Cl": 69, "Ga": 18, "Cd": 13}}, {"branches": 4, "range_cm-1": [161, 207], "kinetic_energy_percent": {"Cl": 86}}, {"branches": 2, "range_cm-1": [216, 245], "kinetic_energy_percent": {"Cl": 83}}, {"branches": 6, "range_cm-1": [330, 384], "kinetic_energy_percent": {"Cl": 76, "Ga": 24}}, {"branches": 2, "range_cm-1": [409, 435], "kinetic_energy_percent": {"Cl": 63, "Ga": 37}}], "zero_point_energy_meV_per_atom": 32.0, "vibrational_free_energy_meV_per_atom": {"50 K": 31, "100 K": 25, "200 K": 1, "298 K": -33, "600 K": -179, "1000 K": -432}, "vibrational_entropy_J_per_K_mol_atoms": {"50 K": 6.8, "100 K": 15.6, "200 K": 28.6, "298 K": 37.5, "600 K": 54.2, "1000 K": 66.8}, "isochoric_heat_capacity_J_per_K_mol_atoms": {"50 K": 9.6, "100 K": 15.9, "200 K": 21.2, "298 K": 23.0, "600 K": 24.4, "1000 K": 24.8}, "isochoric_specific_heat_at_298_K_J_per_g_K": 0.473, "mean_on_site_force_constant_N_per_m": {"Cd": 90, "Ga": 236, "Cl": 93}, "rms_displacement_along_one_axis_at_298_K_Å": {"Cd": 0.18, "Ga": 0.161, "Cl": 0.185}, "rms_displacement_along_one_axis_at_0_K_Å": {"Cd": 0.052, "Ga": 0.052, "Cl": 0.067}, "rms_displacement_by_axis_at_298_K_Å": {"Cd": {"a": 0.159, "b": 0.222, "c": 0.146}, "Ga": {"a": 0.155, "b": 0.182, "c": 0.143}, "Cl": {"a": 0.177, "b": 0.2, "c": 0.175}}}, "structure": {"cell": {"a": 12.774, "b": 7.568, "c": 6.077, "beta": 95.35}, "sites": [["Cd", "2a", 0, 0, 0], ["Ga", "4i", 0.1841, 0, 0.6317], ["Cl", "4i", 0.1767, 0, 0.268], ["Cl", "4i", 0.346, 0, 0.7528], ["Cl", "8j", 0.0931, 0.2247, 0.7509]], "relaxed_in": "r²SCAN+rVV10", "starting_structure": "a calculated one from the Open Quantum Materials Database"}, "ground_state": {"method": "r²SCAN+rVV10", "program": "dft", "energy_above_hull_meV_per_atom": 9, "magnetic_order": "none"}, "notes_on_the_results": {"notes": ["The zone's boundary is listed only where a wave doubles the cell. The softest mode there has 49% of its kinetic energy on Cl, 26% on Ga and 24% on Cd.", "The displacements are rough, since they rest on long waves that slide layers, chains or molecules past one another.", "The remaining notes are on the crystal's structure and ground state.", "The crystal lies 9 meV per atom above another structure of this formula, one from the Materials Project in space group Pc."]}, "run_times": {"this_property": ["r²SCAN+rVV10 single point, 23 runs (11 atoms, 48 k-points): 13 to 48 s each on 4 vCPUs, summing to 12 min.", "r²SCAN+rVV10 single point, 69 runs (22 atoms, 24 k-points): 6 to 28 s each on 16 vCPUs, summing to 13 min.", "r²SCAN DFPT permittivity and Born charges with their ground state (11 atoms, 30 k-points, further k-points of its own for the field's response): 11 s on 16 vCPUs (AMD EPYC).", "phonopy, phonon spectrum and thermal properties from given force constants (11 atoms): 2 s on 4 vCPUs (AMD EPYC).", "phonopy, phonon density of states from given force constants (11 atoms): 2 s on 4 vCPUs (AMD EPYC).", "phonopy, phonon dispersion from given force constants (11 atoms): 1 s on 4 vCPUs (AMD EPYC).", "Together these used 4.2 vCPU-hours."]}}